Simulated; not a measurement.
{"formula": "Nb3V8Sn", "space_group": "P3m1", "property": "relaxed structure and formation energy", "method": {"name": "r²SCAN", "program": "dft", "known_error": "On alloys and other crystals with few anions or none in our tests, it missed measured formation enthalpies by 0.05 eV per atom and volumes by 1.5% on average. Its competing phases and elements may have used any of our builds. Put on one zero, their energies agreed within 0.13 meV per atom in nine of ten, but about one magnetic run in fifty ended in another state."}, "notes": ["A learned potential took the relaxation's first steps, and DFT finished it. No distortion of lower symmetry was looked for, except any that an order of spins or orbitals brings, so the crystal may be unstable against one.", "The values with spin–orbit coupling rest on a further run, with no atom moved. All the others leave it out.", "The hull is built from a list of measured and predicted phases of these elements, in the same method. Most of those were relaxed by a learned potential and then loosely by DFT, which in a few left the potential's cell as it was.", "In our tests the cohesive energies of 22 transition metals missed by 0.4 eV per atom on average, and a compound carries its elements' errors in proportion.", "The states at the Fermi level are averaged over about 0.1 eV.", "A label such as Nb1 counts that element's sites, in the structure's order.", "The formation energy is relative to bcc Nb, bcc V and grey Sn.", "Our list of phases has no other structure of this formula, so none was compared.", "r²SCAN puts grey tin, the reference for Sn, about 0.1 eV per atom too far below white tin, the metal (against the real difference in Mehl et al., arXiv:2010.07168). So a metal's formation energy can be about 0.1 eV too high for each Sn atom, as our fit to measured intermetallics also finds, with a wide scatter. That changes its energy above the hull only where elemental Sn is a competing phase."], "structure": {"cell": {"a": 5.034, "c": 8.303}, "sites": [["Nb", "1a", 0, 0, 0], ["Nb", "1a", 0, 0, 0.3697], ["Nb", "1b", "1/3", "2/3", 0.4909], ["V", "1c", "2/3", "1/3", 0.4343], ["V", "1c", "2/3", "1/3", 0.9391], ["V", "3d", 0.4988, 0.5012, 0.1856], ["V", "3d", 0.8361, 0.1639, 0.6769], ["Sn", "1b", "1/3", "2/3", 0.8683]], "relaxed_in": "r²SCAN", "before_relaxation": {"source": "a calculated one from the Alexandria database", "space_group": "P3m1", "cell": {"a": 5.056, "c": 8.342}, "sites": [["Nb", "1a", 0, 0, 0], ["Nb", "1a", 0, 0, 0.3697], ["Nb", "1b", "1/3", "2/3", 0.4907], ["V", "1c", "2/3", "1/3", 0.4338], ["V", "1c", "2/3", "1/3", 0.9386], ["V", "3d", 0.4984, 0.5016, 0.1863], ["V", "3d", 0.8364, 0.1636, 0.6774], ["Sn", "1b", "1/3", "2/3", 0.868]]}}, "values": {"formation_energy_eV_per_atom": -0.041, "energy_above_hull_meV_per_atom": 53, "cohesive_energy_eV_per_atom": 5.04, "band_gap_eV": 0.0, "states_at_fermi_level_per_eV_per_atom": 0.86, "unenhanced_sommerfeld_coefficient_mJ_per_K2_per_mol_of_atoms": 2.03, "density_g_per_cm3": 7.34, "volume_Å3_per_atom": 15.18, "magnetic_order": "none", "formation_energy_with_spin_orbit_eV_per_atom": -0.041, "band_gap_with_spin_orbit_eV": 0.0, "states_at_fermi_level_with_spin_orbit_per_eV_per_atom": 0.86, "dimensions_of_bonding": 3, "is_polar": true, "nearest_neighbours_Å": {"V–V": 2.48, "Nb–V": 2.92, "V–Sn": 2.97}, "neighbours": {"Nb1": "12 V (9 at 2.95 and 3 at 3.04 Å), 1 Nb at 3.07 Å and 3 Sn at 3.11 Å", "Nb2": "12 V (3 at 2.92, 6 at 2.94 and 3 at 2.96 Å) and 4 Nb (1 at 3.07 and 3 at 3.08 Å)", "Nb3": "12 V (3 at 2.92, 3 at 2.94 and 6 at 2.95 Å), 3 Nb at 3.08 Å and 1 Sn at 3.13 Å", "V1": "6 V (3 at 2.50 and 3 at 2.53 Å) and 6 Nb (3 at 2.94 and 3 at 2.96 Å) [icosahedron]", "V2": "6 V (3 at 2.52 and 3 at 2.63 Å), 3 Nb at 2.95 Å and 3 Sn at 2.97 Å [icosahedron]", "V3": "6 V (2 at 2.50, 1 at 2.52 and 3 at 2.53 Å), 5 Nb (1 at 2.92, 2 at 2.94 and 2 at 2.95 Å) and 1 Sn at 3.00 Å [icosahedron]", "V4": "6 V at 2.48 to 2.63 Å, 4 Nb (1 at 2.92, 2 at 2.95 and 1 at 3.04 Å) and 2 Sn at 2.98 Å [icosahedron]", "Sn": "12 V (3 at 2.97, 6 at 2.98 and 3 at 3.00 Å) and 4 Nb (3 at 3.11 and 1 at 3.13 Å)"}, "lowest_mixture_of_other_formulas": [{"formula": "NbV2", "space_group": "P6_3/mmc", "share_of_atoms": 0.667, "formation_energy_eV_per_atom": -0.063, "structure_is_by_analogy": true}, {"formula": "V3Sn", "space_group": "Pm-3n", "share_of_atoms": 0.296, "formation_energy_eV_per_atom": -0.147, "structure_is_from": "the Materials Project"}, {"formula": "Nb3Sn", "space_group": "Pm-3n", "share_of_atoms": 0.037, "formation_energy_eV_per_atom": -0.226, "structure_is_from": "the Materials Project"}], "energy_above_that_mixture_meV_per_atom": 53}, "notes_on_the_results": {"notes": ["No lower state came from starting with parallel or opposed spins."]}, "run_times": {"relaxation_and_ground_state": ["The learned potential PET-OMat, first guess at the structure, which DFT may not use (12 atoms): 10 s on 4 vCPUs (AMD EPYC).", "r²SCAN single point, 14 runs (12 atoms): from 17 s (240 k-points, light settings) to 42 s (240 k-points, spin-polarised, light settings) on 4 vCPUs (AMD EPYC), summing to 7.7 min.", "r²SCAN single point, 5 runs (spin-polarised, light settings): from 22 s (12 atoms, 240 k-points) to 63 s (24 atoms, 144 k-points) on 16 vCPUs (AMD EPYC), summing to 3.4 min.", "r²SCAN relaxation (12 atoms, 243 k-points, 6 steps): 13 s on 16 vCPUs (AMD EPYC).", "r²SCAN single point with band energies (12 atoms, 288 k-points, bands at 173 k-points): 19 s on 16 vCPUs (Intel Xeon).", "r²SCAN single point with density of states (12 atoms, 144 k-points, 1,152-point k-mesh for the density of states): 12 s on 16 vCPUs (AMD EPYC).", "r²SCAN+SOC single point with density of states (12 atoms, 144 k-points, 1,152-point k-mesh for the density of states): 41 s on 16 vCPUs (AMD EPYC).", "Together these used 1.8 vCPU-hours."]}}